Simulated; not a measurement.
{"material": "amorphous Ge₂₆Se₅₂S₂₂", "nominal_atomic_percent": {"Ge": 26.0, "S": 22.0, "Se": 52.0}, "how_its_cells_were_made": "A learned potential (a NEP) cooled 6 melts of about 100 atoms (starting temperature 1200 K) at 0.7 K/ps, under 0.3 GPa, and another, PET-MAD, annealed them. VASP, in r²SCAN+rVV10 without spin, then relaxed each glass's atoms and volume at 0 K. The melts were cooled under a load, which was chosen to bring six trial glasses near their measured densities. So fast a quench leaves more disorder than a real glass has, and the composition may really crystallise or unmix.", "cell": "Number 2 of 6. One cell's values scatter about the glass's.", "atoms_in_the_cell": {"Ge": 26, "S": 22, "Se": 52}, "structure": {"method": "A learned potential's quench, last relaxed in r²SCAN+rVV10 by our DFT code.", "cubic_cell_side_angstrom": 14.475, "positions_angstrom": {"Ge": [[7.84, 10.96, 0.02], [13.66, 14.12, 11.59], [1.74, 1.7, 13.02], [2.45, 5.02, 12.18], [0.44, 7.22, 10.04], [7.88, 11.87, 4.63], [13.47, 8.62, 7.31], [1.56, 6.85, 5.26], [6.45, 3.38, 11.58], [7.77, 13.92, 6.84], [3.94, 7.38, 3.61], [1.87, 0.23, 6.34], [6.91, 8.01, 2.37], [7.37, 6.81, 11.84], [0.37, 0.76, 8.23], [7.49, 10.24, 11.18], [0.27, 7.37, 13.59], [6.22, 12.84, 1.76], [12.38, 1.76, 1.74], [13.4, 1.39, 5.27], [9.22, 4.22, 13.5], [3.36, 0.21, 0.7], [1.4, 3.53, 6.7], [11.94, 5.65, 0.8], [13.17, 12.59, 1.9], [6.83, 1.79, 8.34]], "S": [[0.76, 2.9, 8.74], [8.81, 0.72, 8.34], [13.5, 5.75, 9.08], [1.63, 11.64, 0.38], [9.03, 11.0, 12.62], [5.75, 0.37, 7.0], [4.06, 10.55, 8.41], [4.37, 11.74, 6.79], [5.81, 11.86, 3.73], [6.65, 5.76, 2.43], [2.89, 14.24, 13.01], [13.99, 1.61, 12.62], [12.85, 11.12, 9.32], [0.59, 0.14, 4.5], [4.79, 8.72, 2.06], [3.08, 8.5, 5.35], [7.74, 5.85, 13.83], [0.92, 8.74, 8.45], [2.53, 6.51, 10.5], [2.28, 5.56, 6.94], [2.29, 8.19, 14.07], [2.62, 2.95, 11.41]], "Se": [[5.51, 11.42, 14.46], [3.23, 2.15, 6.05], [12.63, 0.59, 7.37], [12.45, 10.27, 3.97], [9.75, 4.83, 5.83], [11.98, 7.3, 8.62], [0.37, 5.03, 13.21], [7.81, 8.48, 4.55], [14.14, 0.19, 1.35], [4.25, 5.4, 13.74], [5.54, 0.63, 1.5], [9.51, 7.49, 11.06], [12.2, 11.74, 14.31], [5.68, 5.93, 4.41], [11.56, 14.36, 10.53], [13.37, 3.93, 1.71], [11.05, 4.73, 3.99], [6.09, 5.39, 10.41], [1.43, 9.6, 1.23], [8.76, 2.8, 11.68], [10.28, 6.37, 2.33], [9.13, 2.97, 1.05], [2.43, 12.4, 5.96], [11.34, 5.12, 13.03], [0.09, 11.15, 3.29], [5.29, 3.32, 13.68], [12.64, 10.83, 7.02], [11.08, 12.03, 10.14], [14.02, 3.69, 5.25], [11.57, 12.5, 3.68], [8.72, 9.08, 9.5], [13.85, 11.99, 12.68], [2.21, 2.3, 0.81], [8.61, 14.13, 4.64], [13.74, 8.41, 11.72], [6.86, 3.98, 7.4], [7.88, 3.34, 5.4], [4.21, 11.77, 10.25], [13.78, 7.53, 5.2], [11.48, 1.25, 3.88], [5.5, 1.66, 10.27], [6.49, 12.27, 10.45], [8.38, 8.75, 0.67], [2.01, 6.1, 3.05], [10.58, 1.3, 0.26], [9.29, 10.16, 3.8], [5.93, 8.69, 12.09], [0.97, 13.81, 10.01], [13.23, 7.64, 0.92], [7.73, 11.57, 6.99], [2.84, 12.74, 1.99], [8.56, 12.83, 1.29]]}}, "density": {"method": "The volume that VASP's r²SCAN+rVV10 gave after the learned potential's quench.", "known_error": "It was about 4% under the measured density in 32 chalcogenide glasses and films.", "g_per_cm3": 3.67}, "thermal_conductivity": {"method": "Calculated by the harmonic theory of Allen and Feldman, in r²SCAN+rVV10 without spin, by our plane-wave PAW DFT code. That relaxed the cell's atoms again at its volume, to 0.003 eV/Å, and found its force constants by perturbation theory, at 300 eV and Γ. They were interpolated to 4×4×4 wavevectors, with the long-ranged forces of the Born charges. A mode's diffusivity sums its couplings to the others by the heat flux, and we gave that sum's delta function a Gaussian's standard deviation of 0.48 meV, which is four spacings of the lower half of the modes. The modes have Bose–Einstein statistics, and the structure is frozen at every temperature. Anharmonicity, the long free paths of sound waves, any electrons' heat and a film's interfaces are left out.", "known_error": "It usually reads low, and it failed its check on changes. For about 35 chalcogenide glasses and films at room temperature, it gave a median of about 0.75 of the measured value, and 0.6 to 1.15 for eight in ten. Most bulk selenides read about 0.7, as did Ge₂Sb₂Te₅, the best-measured film, while one laboratory's films and two Te-rich glasses mostly read high. It followed the changes among bulk Ge–Ga–Se glasses, but among like tellurides it did worse than assuming none. Other temperatures are unchecked, and many such glasses soften or crystallise below 600 K.", "at_300_k_w_per_m_k": 0.142, "along_x_y_and_z_at_300_k_w_per_m_k": [0.121, 0.145, 0.158], "by_temperature_w_per_m_k": {"100 K": 0.124, "150 K": 0.133, "200 K": 0.138, "250 K": 0.14, "300 K": 0.142, "400 K": 0.143, "500 K": 0.144, "600 K": 0.144}}, "dielectric_response": {"method": "Perturbation theory in r²SCAN+rVV10 by our DFT code, on one shifted k-point, with the ions' part from the harmonic modes at Γ. One soft mode can dominate that part in a cell.", "known_error": "These weren't checked against measurements, and defect levels in a quenched cell's gap can inflate them. In 99 chalcogenide cells the electronic constant was a median 6% above that of a method in VASP, and the static one 9%.", "electronic_dielectric_constant": 5.63, "static_dielectric_constant": 7.57, "mean_born_charges_e": {"Ge": 2.39, "S": -1.12, "Se": -0.72}}, "run_times": ["r²SCAN+rVV10 relaxation, perturbation theory with a field and Allen–Feldman sums in our DFT code (100 atoms): 892 s on 16 vCPUs (AMD EPYC)."]}